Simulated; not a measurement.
{"formula": "Hf2In5", "space_group": "P4/mbm", "property": "orbital make-up of the electronic states", "method": {"name": "r²SCAN, with Löwdin's projections of the states", "program": "our DFT code", "known_error": "In our tests on 61 crystals, our DFT code and VASP agreed within 0.05 eV on a centre and 1 point on a share nine times in ten, but another choice of orbitals often changes a share by 10 to 60% of itself, and typically moves a centre by 0.1 eV, or by 0.3 for an early metal's d and 0.7 for a metal's p."}, "notes": ["Our DFT code projects the states on free atoms' orbitals, made orthogonal by Löwdin's method, and our own script averages over energy, so counts and shares are approximate.", "A shell's centre is the mean energy of the middle 80% of its filled states, over all its element's atoms, and its marks are the means around their 10% and 90% points. Its count includes its share of the bonds, so a formally empty shell has one too.", "Energies are from the Fermi level, and states are counted down to −17 eV. A shell may have gaps between its marks, so its centre is a mean and needn't be a level. Weight in a distant band can pull a mark far out, and the centre too.", "Densities of states are of both spins, and are converged to about 5%, except beside narrow peaks and in dips. Those at the Fermi level are averaged over about 0.1 eV, so beside a steep edge they take in its tail.", "The rest of the states lies in shells that aren't named, such as most elements' outer s, or in no orbital, as between the atoms. Most metals' empty p shells aren't projected on, so their neighbours' counts and shares take in part of that weight.", "These states are calculated without spin–orbit coupling, which would split Hf 5d and In 5p."], "structure": {"cell": {"a": 10.319, "c": 3.056}, "sites": [["Hf", "4g", 0.18, 0.68, 0], ["In", "2c", 0, 0.5, 0.5], ["In", "8j", 0.0618, 0.2088, 0.5]], "relaxed_in": "r²SCAN", "starting_structure": "a calculated one from the Materials Project"}, "values": {"filled_shells": {"Hf 5d": {"electrons_per_atom": 3.2, "centre_eV": -1.87, "lower_mark_eV": -5.3, "upper_mark_eV": -0.3}, "In 5s": {"electrons_per_atom": 1.1, "centre_eV": -5.77, "lower_mark_eV": -8.6, "upper_mark_eV": -2.4}, "In 5p": {"electrons_per_atom": 2.0, "centre_eV": -3.06, "lower_mark_eV": -7.3, "upper_mark_eV": -0.6}}, "states_at_the_fermi_level_per_eV_per_atom": 0.46, "mean_states_per_eV_per_atom_in_ranges_from_the_fermi_level": {"−1.5 to 0 eV": 0.63, "−0.3 to 0 eV": 0.6, "0 to 0.3 eV": 0.39, "0 to 1.5 eV": 0.37}, "shares_at_the_fermi_level_percent": {"Hf 5d": 59, "In 5p": 35, "In 5s": 2, "the rest": 3}, "states_at_the_fermi_level_per_eV_per_atom_of_its_element": {"Hf 5d": 0.96, "In 5s": 0.015, "In 5p": 0.23}}, "ground_state": {"method": "r²SCAN", "program": "our DFT code", "energy_above_hull_meV_per_atom": 0, "magnetic_order": "none"}, "notes_on_the_results": {"notes": ["Within 1.5 eV of the Fermi level the density of states, per eV and atom and averaged over about 0.1 eV, is highest (0.73) at −1.25 eV. It stays above half of that from −2.83 to +0.33 eV, which reaches beyond those 1.5 eV. Within 1.5 eV of the Fermi level it is lowest (0.33) at +0.45 eV."]}, "run_times": {"this_property": ["Our DFT code, r²SCAN single point with density of states (14 atoms, 192 k-points, 1,029-point k-mesh for the density of states): 35 s on 16 vCPUs (AMD EPYC)."]}}